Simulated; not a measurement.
{"film": "Ru", "face": "Ru(0001)", "precursor": "Ru(C6H6)(tmm)", "co_reactants": ["CH3CH(CH3)OH"], "abbreviations": {"tmm": "trimethylenemethane, C4H6", "C6H6": "benzene, C6H6"}, "about": "A calculated cycle of thermal atomic layer deposition (ALD), in growth on one face of the film itself, so it says nothing of nucleation on another material. Its values are calculated, and use a measurement only where they say so. The precursor and the process may never have been tried, and volatility wasn't calculated. * marks an adsorbed species, (g) a gas and (s) a solid. Formulas show which atoms are joined, and no multiple bonds.", "caveat": "In rev-vdW-DF2's tests of this slab with Cl, CO and an adatom, a finer k-mesh than the energies' moved an energy of adsorption by up to 0.01 eV (0.5%), a wider cell (where the site was the same) by 0.01 eV (0.6%), and more held layers by 0.07 eV (3.3%), where the percentages are of those energies' mean size.", "series": ["Thermal ALD on Ru(0001) with CH3CH(CH3)OH, in which the metal's precursor changes", "Thermal ALD on Ru(0001) from Ru(C6H6)(tmm), in which the co-reactant changes", "Thermal ALD from Ru(C6H6)(tmm) and CH3CH(CH3)OH, in which the film or its face changes"], "conditions": "Ru(C6H6)(tmm) at 10 Pa for 2 s, then CH3CH(CH3)OH at 100 Pa for 10 s, each followed by 5 s in vacuum.", "method": {"slab": "The slab was cut from the crystal at rev-vdW-DF2's lattice (a = 2.711, c = 4.276 Å), and is 6.4 Å thick, with its lowest 50% of atoms held.", "dft": "Plane-wave PAW DFT in our DFT code. Each adsorbed fragment and each step was calculated alone on a slab about 11 to 14 Å wide. Learned potentials proposed poses and paths, and rev-vdW-DF2 gave the structures and the adsorbates' harmonic vibrations. r²SCAN+rVV10, optB88-vdW and RPBE are single points on those. optB88-vdW is close kin to rev-vdW-DF2, so their agreement shows little. RPBE has no dispersion, and can leave a molecule unbound on those structures, which acts as a false barrier to its landing, so its kinetics means little for bulky precursors.", "network": "The steps were listed by rule: the loss of each ligand, the scissions of small fragments, chosen transfers of H and of ligands, and the ways to volatile products. A step outside that list may be faster. A metal complex or silane that any of our cycles doses is taken only in the pose in which it lands, even where a step makes it on the face. Some have a form that is lower by 0.2 to about 2 eV, so such a step can be far too slow. A larger ligand breaks down only by the one or two routes that a rough search with the learned potential PET-MAD found easiest, and takes H in one order. That choice matters: for one Ru precursor, adding other cycles' carbon fragments cut the growth 7 to 600 times, and the precursor's own deposition thousands of times.", "rates": "Harmonic transition-state theory, on the adsorbates' own modes less a saddle's lowest, with those under 50 cm⁻¹ raised to that, and ideal gases with their full entropy. There's no tunnelling, and equivalent paths count once. Diffusion and a molecule's landing in its adsorbed state are assumed to have no barrier. An atom joins or leaves a solid, with no barrier, as a bare adatom. On a flat face a lone one usually lies well above the solid, so the last ligand may leave more easily at a real step or island. A metal atom can also do so with one of the face's O, as at a kink, and in a further run with one halogen. Either can give etching, which may or may not be real. Where DFT's layers of a compound film's own elements, or of Al or Zn, gather into islands, atoms also pass straight between those and the solids, which can speed etching as well as growth, though a step's values are a lone adatom's. Other atoms first have to leave theirs.", "simulation": "Our own mean-field rate equations, with 15 sites a nm² and nothing fitted to measurements, ran from the clean face for up to 100 cycles. Residues can go on building up for thousands, so even a growth that isn't marked as still changing may later fall, or stop. By-products never return, one with a metal, Si or B but no C or H leaves no faster than its vapour pressure in that functional allows (where it isn't also a reactant, and the calculated solids and 100 Pa of O2 can make it up; RPBE's is often many powers of ten above the others', and can give false etching), and the face keeps its structure. In a cycle, residues stay on top and block the face, and a solid that their chemical potentials favour is only noted. The precursor was also run by itself, on the steps that all its cycles on this face share, and once more with its metal's carbides, nitrides, oxides and phosphides free to grow and one atomic layer of the film within reach. Any carbon of its own can also become graphite, with no barrier, in a third such run, and in no other. In those three its own O, and its N except on a nitride, are crowded as its other fragments are. No other solid has a surface of its own, so the model can miss the growth of an oxide that ends a real window. The cycles ended sooner only where they repeated exactly, or were very slow to integrate. Any others are marked as still changing if their deposit varied by over 5% plus 0.005 atoms a nm² in the last 30, unless they swing. A swing's mean can depend on the time steps. Bare foreign adatoms that are under 1e-20 a site name no solid, unless the face also holds islands of them, or bare carbon chains.", "crowding": "A fragment's binding weakens as in DFT's layers of it, or of one with the same two or more atoms other than H, and steeply beyond the densest, which a small cell can make too sharp for a large ligand. Any other, and NH3, is raised by the layer's spreading pressure times its van der Waals footprint, and if it's volatile by at most its binding. Any attraction in DFT's layers is left out, unless single atoms gather into islands. A gas with a calculated vapour pressure counts as volatile above 1e-4 Pa, a sharp switch that can itself start or stop the growth. Only this cycle's own layers lend their curves, so another cycle on this face may crowd the same fragment differently. A molecule that may lie on top of the layer takes almost no room, so one that evaporates slowly can pile up past a layer. A metal complex's saddle is raised as its reactants are, and any other by the mean of its two sides. There are no hydrogen bonds between unlike species, so NH3 and H2O are hindered too much. In 5678 of our rev-vdW-DF2 calculations of a fragment or a saddle in a layer of another, made after this rule was chosen, the mean rise was 0.52 eV, and 0.80 eV by this rule, whose mean error was 0.50 eV (77% of the rises' mean size). 40% of those layers were of O, CO, Cl or F, and 75% on pure metals. A full layer can jam, since a step's products need their whole size in it, which can give a false lack of growth. Growth can be very sensitive to those sizes: making one residue 7% smaller cut one cycle's a hundredfold, and giving fragments that differ only in H their own sizes, in place of one, moved some onsets by over 200 K, in several functionals alike. The model also assumes that H crowds only H, that bare metal atoms crowd only each other, that a co-reactant's own O, N, halogen, Si, B, Al or Zn species crowd only each other (but for O beside a halide or oxide precursor), and that all the rest crowd each other. In DFT's layers those groups do crowd each other. The assumption stands in for a real layer's defects and for reactions on top of it, so the groups' amounts can add up to more than a real face holds. One further run has a single group. Where a layer was calculated in two cells, and its lone fragment binds more strongly in the wider one than in the narrower, that gain is left out, as is any smaller repulsion."}, "checks_against_measurements": ["This model missed our pass mark against published processes (70% of each outcome right, and temperatures within 50 K, better than guessing their median and 75% in order). So did an earlier version, whose cases guided its changes. It ran at its own doses, on flat faces, and is fitted to no case, but wasn't built blind to any. Growth counted, self-limited or not, at any temperature that the paper tried, unless one foreign solid stayed favoured. The figures are rev-vdW-DF2's. Its new cases are too few for a pass. Of 6 processes that grew the metal, it grew it in 3, but all of those are just old cases with one more dose. In 6 that grew an oxide or a nitride, it grew no metal, but nothing else either. For 7 precursors, its temperatures of decomposition were a mean 219 K from the published ones (42% of the absolute temperature; +162 K with its sign), or 120 K (23%; +40 K) if their carbon can become graphite, against 85 K for guessing their median. Many of the published ones are only upper bounds, and one is disputed. On the old cases, which are no test of the changes, it grew the metal in 19 of the 24 that did (RPBE in 4, and rev-vdW-DF2 in 2 if every adsorbate crowds every other), and wrongly in 3 of the 11 that didn't. It was off by 78 K (16%; +58 K) in 18 lowest reported temperatures of growth, against 47 K for guessing, and by 267 K (50%; +255 K) in 8 of decomposition, or 126 K (24%; +37 K) with graphite, against 86 K. Temperatures outside 50 to 650 °C count as those ends, and without graphite 9 of the 15 precursors didn't decompose below 650 °C. Most of the processes that grew the metal burn the ligands of Ru, Rh or Ir, and none confirms the model's growth from a chloride, or of a silicide or an aluminide.", "Against the tabulated enthalpies of 26 whole reactions of 12 precursors (halides, carbonyls and RuO₄), for each molecule of precursor, the mean absolute error was 1.57 eV (47% of the mean size) in rev-vdW-DF2, 1.59 (47%) in r²SCAN+rVV10, 1.94 (57%) in optB88-vdW and 1.76 (52%) in RPBE. Every one was too far uphill in every method, so the methods' spread doesn't show this error. VASP repeated three of them in all but RPBE, and was a further 0.05 to 0.36 eV uphill (2% to 13% of the error). In rev-vdW-DF2, 93 differences between them of over 0.3 eV (5.1 on average) were 15% off, and 95% had the right sign. So rev-vdW-DF2 missed our pass mark (0.5 eV and 15%). For 3 that burn two precursors' ligands, the mean absolute error was 5.53 eV (8.9% of the mean size) in rev-vdW-DF2, 4.46 (7.1%) in r²SCAN+rVV10, 5.67 (9.1%) in optB88-vdW and 4.88 (7.8%) in RPBE. So rev-vdW-DF2 missed our pass mark (the same).", "Against 15 barriers of small molecules on Ru, Rh, Ir and NiAl, derived from measurements (three are those of functionals that match molecular beams, one of them RPBE), the mean absolute error was 0.41 eV (46% of the mean size) in rev-vdW-DF2, 0.50 (55%) in r²SCAN+rVV10, 0.35 (39%) in optB88-vdW and 0.16 (18%) in RPBE. On average rev-vdW-DF2 put the 7 from the gas 0.56 eV (77%) too low, the 5 splittings on the surface 0.29 eV (31%) too low and the 3 recombinations 0.28 eV (22%) too high. In rev-vdW-DF2, 29 differences between them of over 0.2 eV (0.87 on average) were 58% off, and 86% had the right sign. So rev-vdW-DF2 missed our pass mark (0.2 eV and 25%, with differences under 50% off and 85% right in sign). RPBE met it. Trends between faces are barely tested. No measured case had a halogen, a precursor or a large ligand, or was on Mo or a silicide.", "Against 9 binding energies of H, O and small molecules on Ru, Rh and Ir, derived from measurements, the mean absolute error was 0.33 eV (29% of the mean size) in rev-vdW-DF2, 0.49 (43%) in r²SCAN+rVV10, 0.33 (29%) in optB88-vdW and 0.29 (25%) in RPBE. In rev-vdW-DF2, all of them were too strong. RPBE's error is mostly that of NH₃ and two alkanes, which it binds too weakly or not at all. In rev-vdW-DF2, 7 differences between them of over 0.2 eV (0.61 on average) were 25% off, and 100% had the right sign. So rev-vdW-DF2 missed our pass mark (0.2 eV and 25%, with differences under 50% off and 85% right in sign). Trends between faces are barely tested. No measured case had a halogen, a precursor or a large ligand, or was on Mo or a compound."], "this_network": {"fragments": 94, "steps": {"with a saddle": 120, "with no saddle on their lowest proposed path": 3, "with an estimated top": 2}, "layers": 12}, "how_steps_are_given": "Each functional's list is the reaction energy and the barrier (electronic, in eV), and log10 of the rate constant per second at 200, 300 and 400 °C. All are for the bare face, and count from reactants that lie apart, so crowding changes them. A rate is the constant times each reactant's coverage, and a landing's is for one site at its dose's pressure. The bonds and the prefactor are rev-vdW-DF2's, and the prefactor goes with the electronic barrier at 300 °C. The lists of fastest steps rank only scissions, chosen transfers and desorption, and not additions or most other reverse steps, which may be faster.", "cycle": {"simulation": "rev-vdW-DF2's at 400 °C", "outcome": "no growth of Ru, with solid C favoured", "route": "A closed route for one unit of film, which doesn't run at any useful rate. It's pieced together from the commonest steps in any of that simulation's cycles, with a preference for taking up a co-reactant and for ordinary by-products.", "net": {"reaction": "Ru(C6H6)(tmm)(g) + 4 CH3CH(CH3)OH(g) → Ru(s) + 4 CH3C(CH2)OH(g) + 5 C2H4(g)", "electronic energy, and free energy at 200, 300 and 400 °C with each gas at 1 bar, in eV": {"rev-vdW-DF2": [4.37, 0.58, -0.12, -0.82], "r²SCAN+rVV10": [4.85, 1.07, 0.36, -0.33], "optB88-vdW": [4.14, 0.35, -0.35, -1.05], "RPBE": [3.25, -0.54, -1.24, -1.93]}, "agreement": "The functionals disagree on the sign at 300 °C, where they differ by up to 1.60 eV, or 309% of its mean size.", "by_other_methods": {"about": "Enthalpy at 298 K, partly from measurement. The gases and the solid's free atoms are in each method, in Gaussians, with rev-vdW-DF2's vibrations. The atoms condense by their elements' measured enthalpies of sublimation (CRC Handbook, 2000), and a compound forms from its elements in rev-vdW-DF2. It has no spin–orbit coupling, whose lowering of a heavy atom would put deposition further downhill. No rate or simulation uses it. Against the tabulated enthalpies of 12 reductions of gaseous halides and oxides by H₂, the mean absolute error was 0.46 eV (20% of the mean size) in ωB97M-V, 0.55 (23%) in ωB97M(2) and 0.35 (15%) in CCSD(T). So ωB97M-V missed our pass mark (0.5 eV and 15%). On the 26 reactions by which the slabs' methods were checked, the mean absolute error was 0.72 eV (21% of the mean size) in ωB97M-V, 0.85 (25%) in ωB97M(2) and 0.32 (9.4%) in CCSD(T). On the 3 that burn ligands, the mean absolute error was 1.68 eV (2.7% of the mean size) in ωB97M-V, 1.68 (2.7%) in ωB97M(2) and 0.32 (2.1%) in CCSD(T) (on the 1 that gave a value). No scored case had Rh or Ir.", "enthalpy_at_25_°C_eV": {"CCSD(T)": 4.16, "ωB97M-V": 3.55, "ωB97M(2)": 4.74}}}, "doses": [{"dose": "Ru(C6H6)(tmm)", "sum": "Ru(C6H6)(tmm)(g) + 8 CCHC* → Ru(s) + 5 C2H4(g) + 12 C2*", "steps": [{"step": "Ru(C6H6)(tmm)(g) → Ru(C6H6)(tmm)*", "rev-vdW-DF2": [-1.74, 0.0, 3.7, 3.7, 3.6], "r²SCAN+rVV10": [-2.09, 0.0, 3.7, 3.7, 3.6], "optB88-vdW": [-1.64, 0.0, 3.7, 3.7, 3.6], "RPBE": [0.19, 0.19, -2.0, -1.5, -1.1]}, {"step": "Ru(C6H6)(tmm)* → Ru(CH2C(CH)CH2)(C6H6)* + H*", "rev-vdW-DF2": [-2.59, 0.62, 7.4, 8.3, 8.9], "r²SCAN+rVV10": [-2.74, 0.66, 7.0, 7.9, 8.6], "optB88-vdW": [-2.54, 0.66, 7.0, 7.9, 8.6], "RPBE": [-2.11, 0.4, 9.7, 10.2, 10.5], "bonds_at_the_saddle": "C–H 1.51 Å", "log10_prefactor": 13.7}, {"step": "Ru(CH2C(CH)CH2)(C6H6)* → Ru(C6H6)* + CH2C(CH)CH2*", "rev-vdW-DF2": [0.04, 0.33, 9.6, 10.2, 10.6], "r²SCAN+rVV10": [-0.04, 0.32, 9.6, 10.2, 10.6], "optB88-vdW": [0.05, 0.33, 9.6, 10.2, 10.6], "RPBE": [-0.12, 0.29, 10.0, 10.5, 10.9], "bonds_at_the_saddle": "Ru–C 2.75 Å", "log10_prefactor": 13.1}, {"step": "Ru(C6H6)* → Ru* + C6H6*", "note": "Its top is the highest of several saddles.", "rev-vdW-DF2": [-0.42, 0.63, 5.4, 6.4, 7.1], "r²SCAN+rVV10": [-0.5, 0.64, 5.3, 6.4, 7.1], "optB88-vdW": [-0.25, 0.75, 4.1, 5.3, 6.2], "RPBE": [0.34, 1.38, -2.7, -0.2, 1.5], "bonds_at_the_saddle": "Ru–C 2.63 Å", "log10_prefactor": 11.9}, {"step": "C6H6* → cyclo[CCHCHCHCHCH]* + H*", "rev-vdW-DF2": [0.28, 0.84, 5.3, 6.6, 7.6], "r²SCAN+rVV10": [0.26, 0.86, 5.0, 6.4, 7.4], "optB88-vdW": [0.35, 0.9, 4.6, 6.1, 7.1], "RPBE": [0.34, 0.89, 4.7, 6.2, 7.2], "bonds_at_the_saddle": "C–H 1.66 Å", "log10_prefactor": 14.0}, {"step": "cyclo[CCHCHCHCHCH]* → cyclo[CCCHCHCHCH]* + H*", "rev-vdW-DF2": [0.42, 1.08, 3.1, 5.0, 6.4], "r²SCAN+rVV10": [0.5, 1.18, 2.1, 4.2, 5.7], "optB88-vdW": [0.29, 0.96, 4.4, 6.1, 7.3], "RPBE": [-0.09, 0.61, 8.2, 9.2, 9.9], "bonds_at_the_saddle": "C–H 1.49 Å", "log10_prefactor": 14.6}, {"step": "cyclo[CCCHCHCHCH]* → CCHCHCHCHC*", "rev-vdW-DF2": [-0.94, 0.79, 5.3, 6.7, 7.7], "r²SCAN+rVV10": [-1.18, 0.81, 5.1, 6.5, 7.5], "optB88-vdW": [-0.72, 0.84, 4.8, 6.3, 7.3], "RPBE": [-0.4, 0.83, 4.9, 6.4, 7.4], "bonds_at_the_saddle": "C–C 2.00 Å", "log10_prefactor": 13.6}, {"step": "CCHCHCHCHC* → CCHCHCCHC* + H*", "rev-vdW-DF2": [-0.29, 0.53, 9.2, 9.9, 10.4], "r²SCAN+rVV10": [-0.29, 0.5, 9.5, 10.2, 10.7], "optB88-vdW": [-0.17, 0.61, 8.3, 9.2, 9.8], "RPBE": [-0.18, 0.64, 8.0, 8.9, 9.6], "bonds_at_the_saddle": "C–H 1.56 Å", "log10_prefactor": 14.5}, {"step": "CCHCHCCHC* → CCHCHC* + CHC*", "rev-vdW-DF2": [-0.03, 1.11, 2.3, 4.3, 5.7], "r²SCAN+rVV10": [-0.11, 1.12, 2.2, 4.2, 5.6], "optB88-vdW": [0.01, 1.16, 1.7, 3.8, 5.3], "RPBE": [-0.05, 1.13, 2.1, 4.1, 5.6], "bonds_at_the_saddle": "C–C 1.89 Å", "log10_prefactor": 14.0}, {"step": "CH2C(CH)CH2* → CH2C(C)CH2* + H*", "rev-vdW-DF2": [-0.33, 0.27, 11.1, 11.5, 11.8], "r²SCAN+rVV10": [-0.38, 0.26, 11.2, 11.6, 11.8], "optB88-vdW": [-0.29, 0.3, 10.7, 11.2, 11.5], "RPBE": [-0.29, 0.3, 10.7, 11.2, 11.5], "bonds_at_the_saddle": "C–H 1.59 Å", "log10_prefactor": 13.8}, {"step": "CH2C(C)CH2* → CH2C(C)CH* + H*", "rev-vdW-DF2": [0.1, 0.64, 7.6, 8.6, 9.3], "r²SCAN+rVV10": [0.06, 0.63, 7.7, 8.7, 9.4], "optB88-vdW": [0.21, 0.74, 6.5, 7.7, 8.5], "RPBE": [0.19, 0.72, 6.8, 7.9, 8.7], "bonds_at_the_saddle": "C–H 1.65 Å", "log10_prefactor": 14.2}, {"step": "CH2C(C)CH* → CH2C(C)C* + H*", "rev-vdW-DF2": [0.2, 0.74, 6.7, 7.8, 8.6], "r²SCAN+rVV10": [0.14, 0.72, 6.9, 8.0, 8.8], "optB88-vdW": [0.31, 0.85, 5.5, 6.8, 7.8], "RPBE": [0.33, 0.88, 5.2, 6.6, 7.6], "bonds_at_the_saddle": "C–H 1.65 Å", "log10_prefactor": 14.3}, {"step": "CH2C(C)C* → CH2CC* + C*", "rev-vdW-DF2": [-0.64, 0.5, 8.3, 9.3, 9.9], "r²SCAN+rVV10": [-0.77, 0.55, 7.8, 8.8, 9.5], "optB88-vdW": [-0.68, 0.42, 9.2, 10.0, 10.5], "RPBE": [-0.7, 0.29, 10.6, 11.1, 11.5], "bonds_at_the_saddle": "C–C 1.89 Å", "log10_prefactor": 13.7}, {"step": "CCHCHC* → CHCHC* + C*", "rev-vdW-DF2": [0.28, 1.3, -0.4, 1.9, 3.6], "r²SCAN+rVV10": [0.14, 1.3, -0.4, 2.0, 3.6], "optB88-vdW": [0.3, 1.33, -0.7, 1.7, 3.4], "RPBE": [0.34, 1.35, -1.0, 1.5, 3.2], "bonds_at_the_saddle": "C–C 2.00 Å", "log10_prefactor": 13.4}, {"step": "CHCHC* → CCHC* + H*", "rev-vdW-DF2": [0.09, 0.65, 7.6, 8.6, 9.3], "r²SCAN+rVV10": [0.06, 0.66, 7.5, 8.5, 9.2], "optB88-vdW": [0.17, 0.73, 6.7, 7.9, 8.7], "RPBE": [0.14, 0.7, 7.0, 8.1, 8.9], "bonds_at_the_saddle": "C–H 1.67 Å", "log10_prefactor": 14.3}, {"step": "CH2CC* → CH2C* + C*", "rev-vdW-DF2": [-0.57, 1.02, 2.2, 4.1, 5.4], "r²SCAN+rVV10": [-0.69, 1.01, 2.3, 4.1, 5.4], "optB88-vdW": [-0.57, 1.03, 2.1, 4.0, 5.3], "RPBE": [-0.53, 1.03, 2.1, 4.0, 5.3], "bonds_at_the_saddle": "C–C 2.02 Å", "log10_prefactor": 13.1}, {"step": "CCHC* → CHC* + C*", "times": "9", "rev-vdW-DF2": [-0.33, 0.91, 4.3, 5.9, 7.1], "r²SCAN+rVV10": [-0.47, 0.86, 4.7, 6.3, 7.4], "optB88-vdW": [-0.3, 0.95, 3.9, 5.6, 6.8], "RPBE": [-0.27, 0.96, 3.7, 5.5, 6.7], "bonds_at_the_saddle": "C–C 1.90 Å", "log10_prefactor": 13.9}, {"step": "Ru* → Ru(s)", "reaction_energy_eV": {"rev-vdW-DF2": -1.34, "r²SCAN+rVV10": -1.37, "optB88-vdW": -1.26, "RPBE": -1.24}}, {"step": "CHC* → C2* + H*", "times": "12", "rev-vdW-DF2": [0.48, 1.31, 0.7, 2.9, 4.5], "r²SCAN+rVV10": [0.42, 1.31, 0.7, 2.9, 4.5], "optB88-vdW": [0.52, 1.35, 0.3, 2.6, 4.2], "RPBE": [0.55, 1.37, 0.0, 2.4, 4.0], "bonds_at_the_saddle": "C–H 1.60 Å", "log10_prefactor": 14.4}, {"step": "C* + H* → CH*", "times": "6", "rev-vdW-DF2": [-0.05, 0.79, 4.9, 6.4, 7.5], "r²SCAN+rVV10": [0.04, 0.86, 4.2, 5.8, 7.0], "optB88-vdW": [-0.11, 0.79, 5.0, 6.4, 7.5], "RPBE": [-0.12, 0.78, 5.1, 6.6, 7.6], "bonds_at_the_saddle": "C–H 1.62 Å", "log10_prefactor": 13.4}, {"step": "CH* + C* → CHC*", "times": "6", "rev-vdW-DF2": [0.3, 1.35, -1.4, 1.1, 2.9], "r²SCAN+rVV10": [0.41, 1.48, -2.8, 0.0, 1.9], "optB88-vdW": [0.32, 1.36, -1.5, 1.1, 2.8], "RPBE": [0.26, 1.31, -0.9, 1.5, 3.2], "bonds_at_the_saddle": "C–C 2.12 Å", "log10_prefactor": 13.0}, {"step": "CHC* + H* → CH2C*", "times": "4", "rev-vdW-DF2": [0.1, 0.9, 3.8, 5.4, 6.6], "r²SCAN+rVV10": [0.18, 0.94, 3.3, 5.1, 6.3], "optB88-vdW": [-0.03, 0.91, 3.7, 5.4, 6.6], "RPBE": [-0.05, 0.89, 3.9, 5.6, 6.8], "bonds_at_the_saddle": "C–H 1.48 Å", "log10_prefactor": 13.4}, {"step": "CH2C* + H* → CH2CH*", "times": "5", "rev-vdW-DF2": [0.52, 0.62, 6.5, 7.7, 8.5], "r²SCAN+rVV10": [0.57, 0.66, 6.1, 7.3, 8.2], "optB88-vdW": [0.5, 0.62, 6.5, 7.7, 8.5], "RPBE": [0.49, 0.6, 6.7, 7.8, 8.6], "bonds_at_the_saddle": "C–H 1.52 Å", "log10_prefactor": 13.1}, {"step": "CH2CH* + H* → C2H4*", "times": "5", "rev-vdW-DF2": [0.31, 0.59, 6.7, 7.9, 8.7], "r²SCAN+rVV10": [0.35, 0.62, 6.4, 7.6, 8.4], "optB88-vdW": [0.27, 0.59, 6.7, 7.9, 8.7], "RPBE": [0.28, 0.58, 6.8, 8.0, 8.7], "bonds_at_the_saddle": "C–H 1.57 Å", "log10_prefactor": 13.1}, {"step": "C2H4* → C2H4(g)", "times": "5", "rev-vdW-DF2": [1.45, 1.45, 1.4, 4.1, 6.0], "r²SCAN+rVV10": [1.72, 1.72, -1.5, 1.7, 3.9], "optB88-vdW": [1.28, 1.28, 3.3, 5.6, 7.3], "RPBE": [0.53, 0.53, 11.2, 12.2, 12.9], "log10_prefactor": 16.9}]}, {"dose": "CH3CH(CH3)OH", "sum": "4 CH3CH(CH3)OH(g) + 12 C2* → 4 CH3C(CH2)OH(g) + 8 CCHC*", "steps": [{"step": "CH3CH(CH3)OH(g) → CH3CH(CH3)OH*", "times": "4", "rev-vdW-DF2": [-0.91, 0.0, 5.0, 5.0, 4.9], "r²SCAN+rVV10": [-1.1, 0.0, 5.0, 5.0, 4.9], "optB88-vdW": [-0.97, 0.0, 5.0, 5.0, 4.9], "RPBE": [-0.02, 0.0, 1.4, 1.5]}, {"step": "CH3CH(CH3)OH* → CH3CH(CH2)OH* + H*", "times": "4", "rev-vdW-DF2": [-0.24, 0.6, 7.2, 8.1, 8.7], "r²SCAN+rVV10": [-0.37, 0.57, 7.5, 8.3, 8.9], "optB88-vdW": [-0.09, 0.71, 6.0, 7.1, 7.9], "RPBE": [0.12, 0.86, 4.4, 5.7, 6.7], "bonds_at_the_saddle": "C–H 1.52 Å", "log10_prefactor": 13.3}, {"step": "CH3CH(CH2)OH* → CH3C(CH2)OH* + H*", "times": "4", "rev-vdW-DF2": [-0.43, 0.4, 9.8, 10.3, 10.7], "r²SCAN+rVV10": [-0.51, 0.38, 10.1, 10.6, 10.9], "optB88-vdW": [-0.31, 0.53, 8.5, 9.3, 9.8], "RPBE": [-0.18, 0.59, 7.9, 8.7, 9.3], "bonds_at_the_saddle": "C–H 1.37 Å", "log10_prefactor": 13.9}, {"step": "CH3C(CH2)OH* → CH3C(CH2)OH(g)", "times": "4", "rev-vdW-DF2": [1.56, 1.56, 1.6, 4.4, 6.4], "r²SCAN+rVV10": [1.87, 1.87, -1.7, 1.7, 4.1], "optB88-vdW": [1.45, 1.45, 2.8, 5.4, 7.2], "RPBE": [0.27, 0.27, 13.0, 13.1, 13.1], "log10_prefactor": 18.1}, {"step": "C2* + H* → CHC*", "times": "12", "rev-vdW-DF2": [-0.48, 0.82, 4.7, 6.3, 7.4], "r²SCAN+rVV10": [-0.42, 0.89, 4.1, 5.7, 6.9], "optB88-vdW": [-0.52, 0.83, 4.7, 6.3, 7.3], "RPBE": [-0.55, 0.82, 4.8, 6.3, 7.4], "bonds_at_the_saddle": "C–H 1.60 Å", "log10_prefactor": 13.5}, {"step": "CHC* → CH* + C*", "times": "4", "rev-vdW-DF2": [-0.3, 1.04, 2.1, 3.9, 5.3], "r²SCAN+rVV10": [-0.41, 1.07, 1.8, 3.7, 5.1], "optB88-vdW": [-0.32, 1.03, 2.2, 4.0, 5.4], "RPBE": [-0.26, 1.05, 2.0, 3.9, 5.2], "bonds_at_the_saddle": "C–C 2.12 Å", "log10_prefactor": 13.1}, {"step": "CH* → C* + H*", "times": "4", "rev-vdW-DF2": [0.05, 0.84, 5.2, 6.6, 7.6], "r²SCAN+rVV10": [-0.04, 0.82, 5.4, 6.8, 7.8], "optB88-vdW": [0.11, 0.9, 4.6, 6.1, 7.2], "RPBE": [0.12, 0.9, 4.7, 6.2, 7.2], "bonds_at_the_saddle": "C–H 1.62 Å", "log10_prefactor": 14.1}, {"step": "CHC* + C* → CCHC*", "times": "8", "rev-vdW-DF2": [0.33, 1.23, 0.0, 2.3, 3.9], "r²SCAN+rVV10": [0.47, 1.34, -1.1, 1.4, 3.1], "optB88-vdW": [0.3, 1.25, -0.1, 2.2, 3.8], "RPBE": [0.27, 1.23, 0.1, 2.3, 3.9], "bonds_at_the_saddle": "C–C 1.90 Å", "log10_prefactor": 13.1}]}]}, "competing_reactions": {"fastest_steps_of_each_reactant_and_ligand": {"Ru(C6H6)(tmm)*": [{"step": "Ru(C6H6)(tmm)* → Ru(CH2C(CH)CH2)(C6H6)* + H*", "values": "as above"}, {"step": "Ru(C6H6)(tmm)* → Ru(cyclo[CCHCHCHCHCH])(tmm)* + H*", "rev-vdW-DF2": [-3.18, 0.7, 6.6, 7.6, 8.3], "r²SCAN+rVV10": [-3.56, 0.69, 6.6, 7.7, 8.4], "optB88-vdW": [-2.86, 0.78, 5.7, 6.9, 7.7], "RPBE": [-1.95, 0.75, 6.0, 7.2, 8.0], "bonds_at_the_saddle": "C–H 1.60 Å", "log10_prefactor": 13.7}, {"step": "Ru(C6H6)(tmm)* → Ru(tmm)* + C6H6*", "note": "Its top isn't a converged saddle, but is held where a learned potential's was.", "rev-vdW-DF2": [-2.85, -0.3, 1.8, 3.3], "r²SCAN+rVV10": [-3.17, 1.17, 0.1, 2.2, 3.6], "optB88-vdW": [-2.63, 1.16, 0.2, 2.2, 3.6], "RPBE": [-1.77, 1.18, 0.0, 2.0, 3.5], "log10_prefactor": 12.4}, {"step": "Ru(C6H6)(tmm)* → Ru(C6H6)(tmm)(g)", "rev-vdW-DF2": [1.74, 1.74, -1.8, 1.4, 3.5], "r²SCAN+rVV10": [2.09, 2.09, -5.6, -1.8, 0.9], "optB88-vdW": [1.64, 1.64, -0.8, 2.2, 4.3], "RPBE": [-0.19, 0.0, 13.0, 13.1, 13.1], "log10_prefactor": 16.6}], "CH3CH(CH3)OH*": [{"step": "CH3CH(CH3)OH* → CH3CH(CH3)OH(g)", "rev-vdW-DF2": [0.91, 0.91, 7.3, 8.9, 9.9], "r²SCAN+rVV10": [1.1, 1.1, 5.3, 7.2, 8.5], "optB88-vdW": [0.97, 0.97, 6.7, 8.4, 9.5], "RPBE": [0.02, 0.02, 13.0, 13.1, 13.1], "log10_prefactor": 16.9}, {"step": "CH3CH(CH3)OH* → CH3CH(CH3)O* + H*", "rev-vdW-DF2": [-0.79, 0.7, 7.7, 8.6, 9.2], "r²SCAN+rVV10": [-0.89, 0.75, 7.1, 8.1, 8.8], "optB88-vdW": [-0.75, 0.75, 7.1, 8.1, 8.8], "RPBE": [-0.51, 0.87, 5.8, 7.1, 7.9], "bonds_at_the_saddle": "O–H 1.43 Å", "log10_prefactor": 14.7}, {"step": "CH3CH(CH3)OH* → CH3CH(CH2)OH* + H*", "values": "as above"}], "tmm*": [{"step": "tmm* → CH2C(CH)CH2* + H*", "rev-vdW-DF2": [0.2, 0.77, 6.4, 7.6, 8.4], "r²SCAN+rVV10": [0.14, 0.75, 6.6, 7.7, 8.5], "optB88-vdW": [0.34, 0.91, 5.0, 6.4, 7.4], "RPBE": [0.33, 0.88, 5.2, 6.6, 7.6], "bonds_at_the_saddle": "C–H 1.60 Å", "log10_prefactor": 14.4}], "C6H6*": [{"step": "C6H6* → cyclo[CCHCHCHCHCH]* + H*", "values": "as above"}, {"step": "C6H6* → C6H6(g)", "rev-vdW-DF2": [2.45, 2.45, -9.6, -5.1, -1.9], "r²SCAN+rVV10": [2.83, 2.83, -13.7, -8.5, -4.8], "optB88-vdW": [2.2, 2.2, -7.0, -2.9, -0.1], "RPBE": [0.64, 0.64, 9.6, 10.8, 11.6], "log10_prefactor": 16.4}]}, "the_precursor_alone": {"about": "One dose and purge of the precursor on the clean face at 400 °C, in rev-vdW-DF2's simulation.", "gases_given_off_less_taken_up_per_nm2": {"H2(g)": 7.4, "Ru(C6H6)(tmm)(g)": -2.1, "C6H6(g)": 0.92}, "left_on_each_nm2": {"CCHC*": 5.3}, "one_of_its_routes": "Ru(C6H6)(tmm)(g) → Ru(s) + C6H6(g) + 4/3 CCHC* + 7/3 H2(g)", "steps": [{"step": "Ru(C6H6)(tmm)(g) → Ru(C6H6)(tmm)*", "values": "as above"}, {"step": "Ru(C6H6)(tmm)* → Ru(CH2C(CH)CH2)(C6H6)* + H*", "values": "as above"}, {"step": "Ru(CH2C(CH)CH2)(C6H6)* → Ru(C6H6)* + CH2C(CH)CH2*", "values": "as above"}, {"step": "Ru(C6H6)* → Ru* + C6H6*", "values": "as above"}, {"step": "C6H6* → C6H6(g)", "values": "as above"}, {"step": "CH2C(CH)CH2* → CH2C(C)CH2* + H*", "values": "as above"}, {"step": "CH2C(C)CH2* → CH2C(C)CH* + H*", "values": "as above"}, {"step": "CH2C(C)CH* → CH2CC* + CH*", "times": "1/3", "rev-vdW-DF2": [-0.5, 0.8, 5.6, 7.0, 8.0], "r²SCAN+rVV10": [-0.6, 0.85, 5.0, 6.5, 7.6], "optB88-vdW": [-0.48, 0.77, 5.9, 7.2, 8.2], "RPBE": [-0.49, 0.66, 7.0, 8.2, 9.0], "bonds_at_the_saddle": "C–C 1.87 Å", "log10_prefactor": 14.0}, {"step": "CH2C(C)CH* → CH2C(C)C* + H*", "times": "2/3", "values": "as above"}, {"step": "CH2C(C)C* → CH2CC* + C*", "times": "2/3", "values": "as above"}, {"step": "CH2CC* → CH2C* + C*", "values": "as above"}, {"step": "CH2C* → CHC* + H*", "rev-vdW-DF2": [-0.1, 0.81, 6.2, 7.5, 8.4], "r²SCAN+rVV10": [-0.18, 0.77, 6.6, 7.8, 8.7], "optB88-vdW": [0.03, 0.94, 4.8, 6.3, 7.4], "RPBE": [0.05, 0.93, 4.9, 6.4, 7.4], "bonds_at_the_saddle": "C–H 1.48 Å", "log10_prefactor": 14.6}, {"step": "CH* + C* → CHC*", "times": "1/3", "values": "as above"}, {"step": "CHC* + C* → CCHC*", "times": "4/3", "values": "as above"}, {"step": "2 H* → H2*, with no saddle by assumption", "times": "7/3", "note": "Many starts of H2* fell apart as they relaxed on the learned potential PET-MAD, so the simulation lets it split and rejoin with no saddle, beside any path that has one. DFT didn't test that.", "reaction_energy_eV": {"rev-vdW-DF2": 0.71, "r²SCAN+rVV10": 0.77, "optB88-vdW": 0.67, "RPBE": 0.66}}, {"step": "H2* → H2(g)", "times": "7/3", "rev-vdW-DF2": [0.52, 0.52, 9.1, 9.9, 10.5], "r²SCAN+rVV10": [0.69, 0.69, 7.3, 8.5, 9.3], "optB88-vdW": [0.44, 0.44, 9.9, 10.6, 11.1], "RPBE": [0.28, 0.28, 11.6, 12.0, 12.3], "log10_prefactor": 14.5}, {"step": "Ru* → Ru(s)", "values": "as above"}]}, "by_thermodynamics": {"about": "Each reactant's most favourable overall reaction by itself or with the film, whatever its rate, among the calculated solids and this network's gases, by rev-vdW-DF2's free energy at 300 °C.", "Ru(C6H6)(tmm)": {"reaction": "Ru(C6H6)(tmm)(g) → Ru(s) + 7 C(s) + 3 CH4(g)", "electronic energy, and free energy at 200, 300 and 400 °C with each gas at 1 bar, in eV": {"rev-vdW-DF2": [-5.36, -6.56, -6.78, -6.99], "r²SCAN+rVV10": [-5.51, -6.7, -6.93, -7.14], "optB88-vdW": [-5.46, -6.66, -6.89, -7.1], "RPBE": [-4.43, -5.63, -5.85, -6.06]}, "agreement": "The functionals agree on the sign at 300 °C, where they differ by up to 1.08 eV, or 16% of its mean size."}, "CH3CH(CH3)OH": {"reaction": "CH3CH(CH3)OH(g) → 1/2 C(s) + 1/2 CO2(g) + 2 CH4(g)", "electronic energy, and free energy at 200, 300 and 400 °C with each gas at 1 bar, in eV": {"rev-vdW-DF2": [-0.65, -1.7, -1.89, -2.07], "r²SCAN+rVV10": [-0.63, -1.68, -1.87, -2.05], "optB88-vdW": [-0.7, -1.75, -1.94, -2.12], "RPBE": [-0.94, -1.99, -2.18, -2.36]}, "agreement": "The functionals agree on the sign at 300 °C, where they differ by up to 0.31 eV, or 16% of its mean size."}}, "decomposition_in_the_gas": {"method": "Single points in Gaussian bases in our DFT code, on PBE0-D3(BJ) structures, for the single steps that a search with the learned potential OrbMol-v2 found likeliest. Saddles have transition-state theory's rates, and bonds that break without one a ceiling, from rejoining at every collision. The rates are for 10 Pa of the vapour in 100 Pa of N2, and are forward ones alone, so less is lost where the products rejoin. Surfaces, chains and routes of several steps aren't counted, and can be far faster. Against 5 measured rates of silanes' and aluminium alkyls' eliminations at high pressure, the rates were off by a mean factor of 18.1 in ωB97M-V, 19.8 in PBE0-D3(BJ) and 86.0 in r²SCAN-D4. As free-energy barriers, in ωB97M-V, 8 differences between them of over 0.2 eV (0.68 on average) were 29% off, and 100% had the right sign. So ωB97M-V missed our pass mark (tenfold, with differences under 50% off and 85% right in sign). No transition metal's rate was checked, nor the slowing at low pressure. These rates aren't in the simulation.", "Ru(C6H6)(tmm)": {"fastest_at_400_°C": "Ru(C6H6)(tmm) → Ru(tmm) + C6H6", "doubts": ["Some of these results are doubtful; see the notes after them."], "log10 of a ceiling on the calculated channels' forward rate per second at 200, 300 and 400 °C": {"ωB97M-V": [-11.8, -6.5, -2.8], "PBE0-D3(BJ)": [-12.4, -7.0, -3.2], "r²SCAN-D4": [-13.9, -8.2, -4.2], "ωB97M(2)": [-18.7, -12.2, -7.6], "CCSD(T)": [-16.1, -10.0, -5.8]}, "notes_on_the_results": {"doubts": ["ωB97M-V's energy of Ru(C6H6)(tmm) → Ru(tmm) + C6H6 is 39 kJ/mol below CCSD(T)'s 324 (both electronic), so the main value is unsure.", "The energy of Ru(C6H6)(tmm) → Ru(tmm) + C6H6 by ωB97M(2) lies 44 kJ/mol outside the other functionals' 285 to 304 (all electronic). Either side may be wrong."]}}, "CH3CH(CH3)OH": {"fastest_at_400_°C": "CH3CH(CH3)OH → CH3CHCH2 + H2O", "log10 of the calculated channels' forward rate per second at 200, 300 and 400 °C": {"ωB97M-V": [-16.1, -10.9, -7.3], "PBE0-D3(BJ)": [-15.7, -10.5, -6.9], "r²SCAN-D4": [-14.0, -9.2, -5.6], "ωB97M(2)": [-16.6, -11.3, -7.6], "CCSD(T)": [-16.9, -11.6, -7.8]}}}}, "simulated_growth": {"about": "Simulated every 25 °C. Growth is the metal's atoms a nm² in the last cycle, and counts from 0.15. It's unlimited, as in chemical vapour deposition, if it's over 30 or if a dose of the precursor by itself still deposits over a quarter as much after 200 to 1,900 s of it, on the shared steps, which lack any traps or routes that this cycle's add. That deposit may then still be changing, by tenfold or more. What one reactant deposits otherwise is named at about that share, and etching is a net loss of the metal. Such rates assume an endless supply of gas. Self-limited growth needn't be saturated, since the cycle may clear the residues that stop a reactant by itself. A window is where growth is self-limited, the metal's share of the deposit is within 9 at.% of the film's, the precursor doesn't go on depositing with its residues, and no foreign solid is named. One is named only if it's favoured at the end of every dose (in unlimited growth, of the precursor's), among the elements and the incomplete set of compounds, nearly all binary, that were calculated. The face also has to hold over one atom a nm² of each of its foreign elements, even if only in whole ligands, so a solid may be favoured within a window too. Of several, the one that gains most for each of its atoms is named, though another may be more stable. All four functionals put every checked deposition from a halide, a carbonyl or RuO4 too far uphill, by about half of its enthalpy's mean size, so a lack of growth, or etching, may be false even where they agree.", "doubt": "The precursor's carbon has no sink in the model's main runs, so any that stays shuts the face, and limits the growth by assumption. A lack of deposition by the precursor alone, or a window's upper end, is therefore no sign that it's stable. In the other limit, if its carbon can also become graphite with no barrier, which may be too easy, the precursor alone first goes on depositing at 275 °C in rev-vdW-DF2. Only bare C atoms and chains become graphite, so any other fragments can jam the face, and delay that by over 100 K.", "rev-vdW-DF2": {"outcomes": {"50 to 650 °C": "no growth of Ru, with solid C favoured"}, "°C": [100, 150, 200, 250, 300, 350, 400], "Ru in a cycle": [0, 0, 0, 0, 0, 0, 0], "Ru from the precursor alone, with no sink for its carbon": [0, 0, 0, 0, 0, 0, 0], "Ru from the precursor alone, if its residues can form solids, and its carbon graphite, with no barrier": [0, 0, 0.0085, 0, 5.3, 26, 970], "C left in broken ligands by its first dose": [14, 14, 14, 15, 15, 16, 16], "at_400_°C_where_the_cycles_give_no_growth": {"left_on_each_nm2": {"CCHC*": 5.3}, "most_limiting_step": "None was confirmed. Making Ru(CH2C(CH)CH2)(C6H6)* → Ru(C6H6)* + CH2C(CH)CH2* ten times faster both ways raises the growth a few cycles later from 9.7e-06 to 1.5e-05, the most of 17 tried that pile up no residue, but that gain fades. Over the last 20 of 200 more cycles the mean growth is 8.8e-06 with that haste, and 8.1e-06 without. No other step was followed so long."}}, "r²SCAN+rVV10": {"outcomes": {"50 to 650 °C": "no growth of Ru, with solid C favoured"}, "°C": [100, 150, 200, 250, 300, 350, 400], "Ru in a cycle": [0, 0, 0, 0, 0, 0, 0], "Ru from the precursor alone, with no sink for its carbon": [0, 0, 0, 0, 0, 0, 0], "Ru from the precursor alone, if its residues can form solids, and its carbon graphite, with no barrier": [0, 0, 0, 2.9, 4.7, 5.8, 29], "C left in broken ligands by its first dose": [13, 12, 12, 14, 15, 15, 16], "at_400_°C_where_the_cycles_give_no_growth": {"left_on_each_nm2": {"CCHC*": 5.3, "O*": 0.066}, "most_limiting_step": "None was found within a few cycles, but making C2H2* → C2H2(g) ten times faster both ways helps later. Over the last 20 of 200 more cycles the mean growth is 2.8e-05 with that haste, and 3.1e-06 without. No other step was followed so long."}}, "optB88-vdW": {"outcomes": {"50 to 650 °C": "no growth of Ru, with solid C favoured"}, "°C": [100, 150, 200, 250, 300, 350, 400], "Ru in a cycle": [0, 0, 0, 0, 0, 0, 0], "Ru from the precursor alone, with no sink for its carbon": [0, 0, 0, 0, 0, 0, 0], "Ru from the precursor alone, if its residues can form solids, and its carbon graphite, with no barrier": [0, 0, 0, 0, 5.0, 80, 2200], "C left in broken ligands by its first dose": [15, 14, 15, 15, 15, 16, 16], "at_400_°C_where_the_cycles_give_no_growth": {"left_on_each_nm2": {"CCHC*": 5.3}, "most_limiting_step": "C2H2* → C2H2(g), in the dose and purge of CH3CH(CH3)OH. Its barrier on the bare face is 3.00 eV. Made ten times faster both ways, it raises the growth a few cycles later from 0.00023 to 0.0022, the most of 12 tried that pile up no residue. Over the last 20 of 200 more cycles the mean growth is 0.0024 with that haste, and 0.00023 without."}}, "RPBE": {"outcomes": {"50 to 300 °C": "no growth of Ru", "325 to 650 °C": "no growth of Ru, with solid C favoured"}, "°C": [100, 150, 200, 250, 300, 350, 400], "Ru in a cycle": [0, 0, 0, 0, 0, 0, 0], "Ru from the precursor alone, with no sink for its carbon": [0, 0, 0, 0, 0, 0, 0], "Ru from the precursor alone, if its residues can form solids, and its carbon graphite, with no barrier": [0, 0, 0, 0, 0, 0, 0], "C left in broken ligands by its first dose": [0, 0, 0, 0, 0.012, 0.025, 0.049], "at_400_°C_where_the_cycles_give_no_growth": {"left_on_each_nm2": {"C*": 2.6}, "most_limiting_step": "The face is still slowly filling with C, of which the doses remove less than they bring."}}, "rev-vdW-DF2, if every adsorbate crowds every other": {"50 to 650 °C": "no growth of Ru, with solid C favoured"}}, "one_simulated_cycle": {"about": "Cycle 100 of rev-vdW-DF2's simulation at 400 °C, on each nm². Only the largest amounts are given.", "doses": [{"dose": "Ru(C6H6)(tmm)", "gases_given_off_less_taken_up": {}, "left_after_its_purge": {"CCHC*": 5.3}}, {"dose": "CH3CH(CH3)OH", "gases_given_off_less_taken_up": {}, "left_after_its_purge": {"CCHC*": 5.3}}]}, "simulated_window_up_to_400_°C": {"rev-vdW-DF2": "none", "r²SCAN+rVV10": "none", "optB88-vdW": "none", "RPBE": "none", "agreement": "No functional has one.", "rev-vdW-DF2, if every adsorbate crowds every other": "none"}}